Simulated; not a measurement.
{"formula": "Ge", "space_group": "P6_3/mmc", "property": "point defect", "of": {"defect": "B on Ge's site"}, "method": {"name": "HSE06 supercell at one k-point, with the atoms held where r²SCAN left them after a search in PBEsol, and corrected for its size", "program": "VASP 6.6.1, with our DFT code for the band gap and the permittivities, and pydefect 0.10.1 for the correction"}, "notes": ["Only the nearest neighbours are listed, so longer bonds may be left out.", "A shallow level's depth isn't the hybrid's own, since the model takes its mass and permittivity from the study in r²SCAN."], "caution": "Some of these results are doubtful; see the notes after them.", "structure": {"cell": {"a": 3.996, "c": 6.603}, "sites": [["Ge", "4f", "1/3", "2/3", 0.063]], "relaxed_in": "r²SCAN", "starting_structure": "a calculated one from the Materials Project"}, "values": {"host_band_gap_eV": 0.39, "stable_charges": [0, -1], "transition_levels": [{"charges": "0/-1", "above_valence_band_eV": 0.02, "below_conduction_band_eV": 0.37, "kind": "shallow acceptor"}]}, "measured": ["Measured on Ge (diamond, Fd-3m): defect level above the valence band 0.0104 eV (for B, acceptor).", "Measured on Ge (Fd-3m): defect level above the valence band 10.47 meV (single crystal, for B, acceptor).", "Measured on Ge (Fd-3m): defect level above the valence band 0.0104 eV (for B, 300 K, acceptor).", "Measured on Ge (Fd-3m): defect level above the valence band 0.01 eV (for B, acceptor ionization energy).", "Measured on Ge (Fd-3m): defect level above the valence band 0.01 eV (for B, acceptor, substitutional)."], "ground_state": {"method": "r²SCAN", "program": "our DFT code", "energy_above_hull_meV_per_atom": 16, "magnetic_order": "none"}, "notes_on_the_results": {"notes": ["Charges from +1 to −1 were calculated, in a supercell of 48 atoms whose images lie 10.4 Å apart. There, at one mean-value k-point, away from Γ, VASP relaxed six defect structures with PBEsol, and then, with r²SCAN, the best at each charge that the defect held. A relaxation stops, often at its first step in the second functional, once it is predicted to gain under 4 meV more in the first or 8 meV in the second, and that gain is counted. One that runs out of steps may have up to 50 meV left. The size correction (after Kumagai and Oba) uses a static permittivity of 13.9 to 15.6 by axis, from our DFT code's perturbation theory with r²SCAN. That functional gives this crystal a direct gap of only 0.10 eV, so the permittivity is a rough one, from a coarse k-mesh that avoids the points of high symmetry.", "VASP then ran HSE06 on two of the defect's structures and on the perfect cell, with the atoms held. Those are the states that were stable in r²SCAN or might become so, and the hybrid hasn't tested any other charge. The valence-band top is the perfect cell's highest level, moved by r²SCAN's step from its k-point to the true top, and the gap of 0.4 eV is HSE06's by our DFT code.", "As the Fermi level rises through the gap, the defect's charge goes from 0 to −1. (0/−1) is shallow: no deeper state of its hole was found, and a hydrogen-like model with a calculated band mass of 0.28 free-electron masses binds it by roughly 0.018 eV. No positive state was found to be stable in the gap.", "Counting from the valence-band top, the study from r²SCAN's energies, in the same gap, has (0/−1) shallow, about 0.018 eV from the valence-band top by a hydrogen-like model.", "At a charge of −1, it has 4 Ge at 2.12 to 2.16 Å, where Ge had 4 Ge at 2.46 Å.", "In HSE06 some of the charge is in a band at a charge of 0, so that state is left out.", "These further numbers aren't settled. A state at a charge of 0 isn't counted, since some of the charge is in a band. If it is counted, then by HSE06's own states, at 0 and −1, (0/−1) lies 0.22 eV inside the valence band. The energy of so spread a hole depends on the cell. At its one k-point, the perfect crystal's highest filled level lies 0.54 eV below the valence-band top, and the hole gains up to 0.12 eV by exchange with itself.", "The remaining notes are on the crystal's structure and ground state.", "Another structure of this formula, a measured one (COD 9011999) in space group Fd-3m, lies 15 meV per atom below the crystal.", "In r²SCAN, a gap as narrow as this crystal's is often half the real one, or less."]}, "run_times": {"this_property": ["Our DFT code, r²SCAN single point, 2 runs (4 atoms): 5 s (144 k-points) and 12 s (2,890 k-points) on 4 vCPUs (AMD EPYC).", "Our DFT code, HSE06 single point with band energies, 3 runs (4 atoms, 196 k-points): from 17 s (bands at 1 k-point) to 19 s (bands at 3 k-points) on 16 vCPUs (AMD EPYC), summing to 55 s.", "Our DFT code, r²SCAN single point with band energies (4 atoms, 320 k-points, bands at 4 k-points): 4 s on 4 vCPUs (AMD EPYC).", "Our DFT code, r²SCAN DFPT permittivity and Born charges with their ground state (4 atoms, 144 k-points): 2.2 min on 4 vCPUs (AMD EPYC).", "Our DFT code, r²SCAN DFPT Γ-point phonons with their ground state (4 atoms, 144 k-points): 3.0 min on 4 vCPUs (AMD EPYC).", "pydefect, finite-size charge corrections, 6 runs: 2 to 3 s each on 4 vCPUs (AMD EPYC), summing to 13 s.", "Its runs, timed or not, include those on the perfect crystal, and the semilocal search for the defect's structures."]}}